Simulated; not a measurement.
{"formula": "NH4CoPO4·H2O", "space_group": "Pnma", "property": "magnetic ground state among collinear orders", "method": {"name": "r²SCAN+U+rVV10 (U = 2.3 eV on Co)", "program": "dft", "known_error": "On oxides and halides with a U in our tests, it told rightly whether a magnet has a net moment or is an antiferromagnet in 158 of 184, missed measured ordered moments by 0.3 μB on average, and gave an order to 10 of 11 that really have none. Its competing phases and elements may have used one too. Put on one zero, their energies agreed within 0.13 meV per atom in nine of ten, but about one magnetic run in fifty ended in another state."}, "notes": ["The moments are spins alone, and a site's is that within a sphere whose radius is about 0.4 of its atom's shortest bond.", "In our tests on oxides, the gap in r²SCAN with a U missed measured ones by 0.5 eV on average, and was about as often too wide as too narrow."], "caution": "Some of these results are doubtful; see the notes after them.", "values": {"magnetic_order": "antiferromagnetic", "kind_of_order_is_decided_in_this_method": true, "net_moment_μB_per_formula_unit": 0.0, "site_moments_μB": {"Co": [2.61, -2.61]}, "list_of_orders": [{"order": "the ground state's order (spins opposed in all of the Co–Co pairs at 3.70 Å, none at 4.75 Å and all at 8.78 Å)", "energy_meV_per_magnetic_atom": -6.7}, {"order": "spins opposed in all of the Co–Co pairs at 3.70 Å, none at 4.75 Å and none at 8.78 Å", "energy_meV_per_magnetic_atom": -6.7}, {"order": "spins opposed in half of the Co–Co pairs at 3.70 Å, none at 4.75 Å and half at 8.78 Å", "energy_meV_per_magnetic_atom": -5.3}, {"order": "spins opposed in half of the Co–Co pairs at 3.70 Å, all at 4.75 Å and half at 8.78 Å", "energy_meV_per_magnetic_atom": -5.3}, {"order": "parallel spins", "energy_meV_per_magnetic_atom": 0}]}, "structure": {"cell": {"a": 17.42, "b": 5.594, "c": 4.752}, "sites": [["N", "4c", 0.014, 0.25, 0.2434], ["H", "4c", 0.4778, 0.25, 0.4315], ["H", "4c", 0.4818, 0.25, 0.071], ["H", "8d", 0.0472, 0.0982, 0.2408], ["H", "8d", 0.155, 0.1111, 0.8164], ["Co", "4c", 0.2371, 0.25, 0.3897], ["P", "4c", 0.3467, 0.25, 0.817], ["O", "4c", 0.1474, 0.25, 0.6947], ["O", "4c", 0.333, 0.25, 0.1319], ["O", "4c", 0.4335, 0.25, 0.7567], ["O", "8d", 0.1914, 0.5302, 0.1692]], "relaxed_in": "r²SCAN+U+rVV10 (U = 2.3 eV on Co)", "starting_structure": "a calculated one from the Materials Project"}, "ground_state": {"method": "r²SCAN+U+rVV10", "program": "dft", "energy_above_hull_meV_per_atom": 0}, "notes_on_the_results": {"notes": ["By their coarse meshes of k-points, the list's energies can be several meV off.", "Spins are opposed in all of the Co–Co pairs at 3.70 Å and in none at 4.75 Å. The spins form alternating (010) layers, 2.8 Å apart.", "This is the lowest state found from ten collinear starts. The list's distances and energies, per Co, are from rougher runs with fewer k-points, on the structure relaxed from parallel spins. With the two compared states relaxed and with the full k-points, this state lies 6.8 meV per Co below parallel spins. The list leaves out further states, from −3.3 up.", "The electrons with a U may settle in several states, and this is the lowest that a search found in this cell."]}}